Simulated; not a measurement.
{"formula": "Y4Ti2Nb2O15", "space_group": "Imm2", "property": "refractive index and optical absorption", "method": {"name": "r²SCAN by independent particles, moved to HSE06's gap, without excitons, local fields, phonons or spin–orbit coupling", "program": "dft", "known_error": "In our tests on 54 crystals with direct gaps over 1.2 eV, it missed the refractive index measured below the gap by 3% on average, while Abbe numbers were about a quarter too high, and absorption near the edge was often only half the measured."}, "notes": ["The onsets share the error of HSE06's gap. In our tests on 35 oxides of early transition metals to which it gave over 4 eV, HSE06's gap was always wider than the measured one, mostly an edge of absorption, by 1.0 eV on average.", "The remaining notes are on the crystal's structure and ground state.", "In a wide-gap oxide of Ti, V, Nb, Ta, Mo or W, the gap in r²SCAN is typically 0 to 15% below the measured edge of absorption, by our tests."], "structure": {"cell": {"a": 7.14, "b": 7.277, "c": 10.229}, "sites": [["Y", "4c", 0.2483, 0, 0], ["Y", "4d", 0, 0.2446, 0.2443], ["Ti", "4c", 0.2346, 0, 0.5086], ["Nb", "4d", 0, 0.2377, 0.7444], ["O", "2a", 0, 0, 0.1256], ["O", "2a", 0, 0, 0.4001], ["O", "2a", 0, 0, 0.6341], ["O", "2a", 0, 0, 0.8606], ["O", "2b", 0, 0.5, 0.0658], ["O", "2b", 0, 0.5, 0.3688], ["O", "2b", 0, 0.5, 0.6688], ["O", "8e", 0.2024, 0.3008, 0.8626], ["O", "8e", 0.2293, 0.2295, 0.6117]], "relaxed_in": "r²SCAN", "starting_structure": "a calculated one from the Alexandria database"}, "values": {"refractive_index_at_long_wavelengths": 2.22, "electronic_permittivity": 4.94, "refractive_index_at_589_nm": 2.29, "refractive_index_at_589_nm_by_polarisation": {"along a": 2.34, "along b": 2.27, "along c": 2.27}, "birefringence_at_long_wavelengths": 0.06, "birefringence_at_589_nm": 0.073, "abbe_number": 25, "onset_of_direct_absorption_at_1_per_μm_eV": 4.31, "onset_above_band_gap_eV": 0.08, "onset_of_direct_absorption_at_10_per_μm_eV": 4.44, "direct_absorption_at_589_nm_per_μm": 0, "efficiency_of_an_ideal_solar_cell_0.5_μm_thick_by_direct_absorption_percent": 0.0}, "ground_state": {"method": "r²SCAN", "program": "dft", "energy_above_hull_meV_per_atom": 66, "magnetic_order": "none"}, "notes_on_the_results": {"notes": ["Every transition is moved up by 1.12 eV, which makes the least direct gap 4.30 eV, as in HSE06. The band gap in HSE06 is 4.23 eV, and without phonons nothing is absorbed between the two.", "The transition across r²SCAN's least direct gap, at Γ, is allowed: its Kane energy 2|p|²/m is 1.07 eV, as a mean over polarisations (3.2 along a, 0.00 along b and 0.00 along c).", "Some polarisation reaches 1 per μm at 4.30 eV, and at 4.38 eV all of them do, a spread of 0.09 eV. By axis, it is first reached at 4.30 eV along a, 4.38 eV along b and 4.35 eV along c.", "Up to 11 eV, the mean ε₂, smoothed by 0.1 eV, has peaks of 4.8 at 5.5 eV, 5.0 at 7.1 eV and 5.7 at 10.1 eV."]}, "run_times": {"this_property": ["HSE06 single point with band energies (23 atoms, 3×3×3 k-mesh, bands at 6 k-points): 34 s on 16 vCPUs (AMD EPYC).", "r²SCAN single point with independent-particle optics (23 atoms, 72 k-points, 36-point k-mesh for the optics, 194 bands, k·p interpolation between the k-points): 1.7 min on 4 vCPUs (AMD EPYC).", "r²SCAN single point with independent-particle optics (23 atoms, 72 k-points, 1 k-point for the optics, 75 empty bands): 34 s on 4 vCPUs (AMD EPYC).", "Together these used 18 vCPU-minutes."]}}